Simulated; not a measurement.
{"reaction": "BMe2(NC4H8) → BMe2 + NC4H8", "what": "Loss of NC4H8 from dimethyl(pyrrolidino)borane as a radical, in the gas", "ligands": {"Me": "methyl", "NC4H8": "pyrrolidino"}, "about": "Each species is calculated as one uncharged molecule in vacuum, in its lowest form found, whatever its form in a real solid, liquid or vapour. Molecules are chosen to fill series, and some have never been made.", "series": ["Loss of NC4H8 from MMe2(NC4H8) as a radical, in the gas", "Loss of X from BMe2X as a radical, in the gas"], "method": {"program": "The DFT code, in Gaussian basis sets, with all electrons and scalar relativity (X2C).", "structures": "Shapes, conformers and spins were searched with the learned potential OrbMol-v2. The lowest few of each spin were then relaxed in PBE0-D3(BJ), which also gave the harmonic vibrations. That used x2c-TZVPPall on C and H, and the energies' basis on other atoms.", "energies": "Single points on those structures, each with a search for lower electronic states, in x2c-TZVPPall (quadruple zeta from K on) with added diffuse functions, and with no counterpoise correction. Open shells are unrestricted, and so is a singlet where that lowers it. Each species has the spin that is lowest in ωB97M-V, which is the main method. ωB97M(2) is a double hybrid.", "CCSD(T)": "On restricted Hartree–Fock orbitals, in x2c-TZVPPall, plus MP2's change on going to x2c-QZVPPall with added diffuse functions. Hf to Hg instead have cc-pwCVTZ-PP and cc-pwCVQZ-PP, with core potentials. The valence is correlated, with any shells just under it, and the rest is frozen. It isn't extrapolated to a complete basis.", "thermal_terms": "An ideal gas at 1 bar, of rigid rotors with PBE0-D3(BJ)'s unscaled harmonic vibrations. The entropy of modes under about 100 cm⁻¹ is damped by Grimme's formula. Only one conformer counts, so entropies and free energies of floppy molecules are rough. All the methods share these terms, and the spin–orbit shift.", "charges_and_bond_orders": "Intrinsic charges and spin populations come from the DFT code's own form of intrinsic atomic orbitals, and bond orders are Wiberg–Mayer indices in similar orbitals.", "spin_orbit_coupling": "Only degenerate radicals' first-order lowering is counted, from their PBE0 orbitals, or for a free atom from the DFT code's built-in PBE atom."}, "check_against_measurements": "This reaction counts as unchecked, as the check had too few cases like it. On 36 measured main-group bond enthalpies (nearly all to H, halogens or alkyls, and none of them to Ga or In), ωB97M-V is off by a mean of 10 kJ/mol (3.1%), and passes the marks that were set beforehand.", "check_of_the_search": "Of 139 random reactions that were searched again, with 2.5 times the effort and other random starts, 0 of 263 species and 2 of 32 saddles came out over 4 kJ/mol lower. The largest fall in a barrier was 41 kJ/mol (13%). The reaction enthalpies moved by a mean of 0.1 kJ/mol (0.04%). That leaves out 1 whose repeat hadn't ended.", "products_less_reactants": {"enthalpy_at_298_K_kJ_per_mol": {"ωB97M-V": 521.4, "PBE0-D3(BJ)": 497.3, "r²SCAN-D4": 477.4, "ωB97M(2)": 525.4, "CCSD(T)": 520.4}, "agreement": "The 5 values agree on its sign. They span 48 kJ/mol, or 9% of ωB97M-V's.", "its_parts_kJ_per_mol": {"ωB97M-V electronic energy": 542.3, "spin–orbit shift": 0.0, "PBE0-D3(BJ) zero-point energy": -24.0, "heating to 298 K": 3.1}, "PBE0-D3(BJ)_entropy_at_298_K_J_per_mol_K": 196, "ωB97M-V_Gibbs_energy_at_1_bar_kJ_per_mol": {"298 K": 463, "500 K": 421, "700 K": 380}, "D3(BJ)_dispersion's_part_of_PBE0's_value_kJ_per_mol": 12.7}, "the_broken_bond_in_PBE0-D3(BJ)": {"ligand": "NC4H8", "distances_Å": {"B–N": 1.399}, "bond_order": 1.34, "relaxed_force_constant_N_per_m": 630, "ligand's_intrinsic_charge_e": -0.02, "ligand's_Bader_charge_e": -0.71, "electronic_energy_to_part_the_unrelaxed_fragments_kJ_per_mol": 534, "their_relaxation_afterwards_kJ_per_mol": {"the rest": -8, "the ligand": -9}}, "ceilings_on_the_rate": {"method": "A rough ceiling, as no path was searched: the equilibrium constant, times the rate at which the two products would rejoin if every collision of hard spheres 5 Å across did so, and at most kT/h. A barrier to rejoining, a change of spin or the need to line up makes the real rate lower, perhaps by powers of ten. It's the forward rate alone, in the high-pressure limit, so a small molecule at a reactor's pressure can be far slower, and a surface far faster. The rates aren't checked against measurements, and an error of 10 kJ/mol changes one 8-fold at 300 °C. The methods share their entropies, whose error can be tenfold too, and isn't in the spread.", "200 °C": {"log10_of_the_rate_per_s": {"ωB97M-V": -37.3, "PBE0-D3(BJ)": -34.6, "r²SCAN-D4": -32.4, "ωB97M(2)": -37.7, "CCSD(T)": -37.2}, "spread_across_methods_in_powers_of_ten": 5.3, "in_ωB97M-V": {"set_by": "the products' parting", "ΔH_kJ_per_mol": 521, "log10_of_the_prefactor_of_exp(−ΔH/RT)_per_s": 20.3}}, "300 °C": {"log10_of_the_rate_per_s": {"ωB97M-V": -27.2, "PBE0-D3(BJ)": -25.0, "r²SCAN-D4": -23.2, "ωB97M(2)": -27.5, "CCSD(T)": -27.1}, "spread_across_methods_in_powers_of_ten": 4.4, "in_ωB97M-V": {"set_by": "the products' parting", "ΔH_kJ_per_mol": 521, "log10_of_the_prefactor_of_exp(−ΔH/RT)_per_s": 20.3}}, "400 °C": {"log10_of_the_rate_per_s": {"ωB97M-V": -20.1, "PBE0-D3(BJ)": -18.2, "r²SCAN-D4": -16.7, "ωB97M(2)": -20.4, "CCSD(T)": -20.0}, "spread_across_methods_in_powers_of_ten": 3.7, "in_ωB97M-V": {"set_by": "the products' parting", "ΔH_kJ_per_mol": 520, "log10_of_the_prefactor_of_exp(−ΔH/RT)_per_s": 20.3}}}, "species": [{"species": "BMe2(NC4H8)", "name": "dimethyl(pyrrolidino)borane", "formula": "C6H14BN", "spin": "singlet", "starts_relaxed": {"by the learned potential": 24, "by DFT, until clearly higher": 1}, "in_PBE0-D3(BJ)": {"bonds_to_the_centre": [{"ligand": "Me", "count": 2, "distances_Å": {"B–C": 1.581}, "bond_order": 1.0, "relaxed_force_constant_N_per_m": 354, "ligand's_intrinsic_charge_e": -0.16}, {"ligand": "NC4H8", "count": 1, "distances_Å": {"B–N": 1.399}, "bond_order": 1.34, "relaxed_force_constant_N_per_m": 630, "ligand's_intrinsic_charge_e": -0.02}], "angles_degrees": {"C–B–C": [120], "C–B–N": [120]}, "centre's_charge_e": {"intrinsic": 0.33, "Bader": 2.05}, "dipole_moment_D": 1.66, "highest_filled_level_eV": -6.69, "orbital_gap_eV": 6.46, "zero_point_energy_kJ_per_mol": 520.0, "entropy_at_298_K_J_per_mol_K": 395, "strongest_harmonic_infrared_bands_[cm⁻¹,km/mol]": [[1437, 134], [1506, 165], [3014, 89], [3093, 92], [3123, 126]], "atoms_Å": "B 0.000 0.000 0.000; C -1.145 1.072 0.196; H -1.973 0.913 -0.498; H -1.553 1.112 1.209; H -0.752 2.072 -0.023; C 0.187 -0.710 -1.399; H -0.495 -1.567 -1.465; H 1.193 -1.090 -1.589; H -0.087 -0.046 -2.223; C 2.072 -0.125 3.082; C 2.331 -1.498 2.478; C 1.930 -1.296 1.024; N 0.847 -0.315 1.068; C 0.778 0.291 2.397; H 1.990 -0.133 4.169; H 2.878 0.560 2.809; H 3.361 -1.838 2.587; H 1.680 -2.241 2.947; H 1.603 -2.222 0.548; H 2.778 -0.911 0.445; H -0.087 -0.090 2.952; H 0.671 1.375 2.328"}}, {"species": "BMe2", "name": "dimethylboron", "formula": "C2H6B", "spin": "doublet", "⟨S²⟩_in_ωB97M-V": 0.751, "starts_relaxed": {"by the learned potential": 16, "by DFT, until clearly higher": 1}, "in_PBE0-D3(BJ)": {"bonds_to_the_centre": [{"ligand": "Me", "count": 2, "distances_Å": {"B–C": 1.544}, "bond_order": 1.09, "relaxed_force_constant_N_per_m": 382, "ligand's_intrinsic_charge_e": -0.12}], "angles_degrees": {"C–B–C": [129]}, "centre's_charge_e": {"intrinsic": 0.25, "Bader": 1.37}, "centre's_intrinsic_spin_population": 0.91, "dipole_moment_D": 1.06, "highest_filled_level_eV": -4.94, "orbital_gap_eV": 4.09, "zero_point_energy_kJ_per_mol": 193.3, "entropy_at_298_K_J_per_mol_K": 291, "strongest_harmonic_infrared_bands_[cm⁻¹,km/mol]": [[1009, 20], [1174, 29], [1328, 125], [1450, 16], [3056, 39]], "atoms_Å": "B 0.000 0.000 0.000; C -0.591 -1.391 -0.316; H -1.678 -1.278 -0.183; H -0.285 -2.186 0.365; H -0.435 -1.714 -1.353; C 0.295 1.178 -0.953; H -0.325 1.179 -1.859; H 1.333 1.023 -1.287; H 0.269 2.165 -0.491"}}, {"species": "NC4H8", "name": "the neutral radical of the pyrrolidino ligand", "formula": "C4H8N", "smiles": "C1CC[N]C1", "spin": "doublet", "⟨S²⟩_in_ωB97M-V": 0.754}], "run_times": ["search over shapes, conformers and spins, with the learned potential OrbMol-v2, 3 runs (9 to 22 atoms): 18 to 68 s each on 4 vCPUs (AMD EPYC).", "PBE0-D3(BJ) relaxations and vibrations, in the DFT code (22 atoms): 106 s on 8 vCPUs (AMD EPYC).", "single points in four functionals, with PBE0's charges and bond orders, in the DFT code (22 atoms): 116 s on 8 vCPUs (AMD EPYC).", "PBE0-D3(BJ) relaxations and vibrations, in the DFT code, 2 runs (9 to 13 atoms): 39 to 55 s each on 4 vCPUs (AMD EPYC).", "single points in four functionals, with PBE0's charges and bond orders, in the DFT code, 2 runs (9 to 13 atoms): 56 to 62 s each on 4 vCPUs (AMD EPYC).", "CCSD(T) in a triple-zeta basis, and MP2 in a quadruple-zeta one, in the DFT code, 2 runs (13 to 22 atoms): 80 to 499 s each on 16 vCPUs (AMD EPYC).", "CCSD(T) in a triple-zeta basis, and MP2 in a quadruple-zeta one, in the DFT code (9 atoms): 32 s on 8 vCPUs (AMD EPYC).", "PBE0-D3(BJ) single points of the two unrelaxed fragments, in the DFT code (13 atoms): 9 s on 4 vCPUs (AMD EPYC)."]}